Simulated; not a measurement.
{"formula": "Co8Cu", "space_group": "I4/mmm", "property": "magnetocrystalline anisotropy and orbital moments", "method": {"name": "r²SCAN with spin–orbit coupling, in the projected form, by second variation, summed by tetrahedra, without the spins' canting", "program": "dft", "known_error": "On 20 ferromagnetic metals in our tests, given their measured structures and orders, it had the measured easy direction for 16 and the anisotropy constant within a factor of two for 10, but another order can reverse its sign. r²SCAN has no unique form for spins that can tilt. On 60 random magnets with small cells, in the DFT code but with smearing, older PAW data and coarser k-meshes, the spin–orbit part in its multicollinear form, which we trust less, differed from the projected form's by a median of 21%, and had the other sign for 6."}, "notes": ["The anisotropy field is 2K/M, the magnetic hardness is √(K/μ₀M²), and the bound on the energy product is for a coercivity as large as that field.", "The anisotropy is for 0 K, and includes the dipolar energy. We haven't tested the orbital moments against measurements.", "An element's sites are numbered as they come in the structure.", "The remaining notes are on the crystal's structure and ground state.", "r²SCAN puts the magnetic metals Cr, Fe and Co too low in energy beside many of their compounds, so one that has been made can seem unstable, most of all where that element is among its competing phases.", "r²SCAN can give a metal moments that are too large, or that the real one lacks, and can choose the wrong order."], "values": {"anisotropy_constant_MJ_per_m3": 0.089, "anisotropy_energy_meV_per_magnetic_atom": 0.0068, "easy_axis": "c", "direction_is_clear_of_the_k_point_error": true, "anisotropy_field_T": 0.13, "magnetic_hardness_parameter": 0.19, "bound_on_the_energy_product_kJ_per_m3": 165, "spin_magnetisation_T": 1.76, "orbital_moments_μB": {"spins along c": {"Co1": 0.08, "Co2": 0.078, "Cu": 0.006}, "spins along a": {"Co1": 0.08, "Co2": 0.077, "Cu": 0.003}}}, "structure": {"cell": {"a": 7.435, "c": 3.549}, "sites": [["Co", "8h", 0.3314, 0.3314, 0], ["Co", "8i", 0.3354, 0, 0], ["Cu", "2a", 0, 0, 0]], "relaxed_in": "r²SCAN", "starting_structure": "a calculated one from the Alexandria database"}, "ground_state": {"method": "r²SCAN", "program": "dft", "energy_above_hull_meV_per_atom": 53, "magnetic_order": "ferromagnetic"}, "notes_on_the_results": {"notes": ["Spin–orbit coupling is added to the collinear state by second variation. In r²SCAN the spin moments within atomic spheres are Co1 1.96, Co2 1.95, Cu 0.08 μB.", "The easy axis is c. Spins at right angles to it, along a, cost 0.0068 meV per magnetic atom more, so K = 0.089 MJ/m³, to within about 0.040 from the k-points and how they are summed.", "In meV per magnetic atom, the energy along a less that along c is made of +0.0098 from spin–orbit coupling in second variation with smearing, −0.0043 from removing the smearing and +0.0012 from the dipolar fields between the atoms (without a sample's shape). Half the change in each element's spin–orbit energy is Co −0.0054, Cu +0.0154. That splits what two elements cause together equally between them, and would add up to the first part if second order were exact.", "Orbital moments are means over a site's atoms, projected on orthogonalised (Löwdin) atomic orbitals, in second variation, and positive where parallel to the atom's spin.", "The dipolar part is summed over the spin density of the run without spin–orbit coupling. It leaves out each atom's field on itself, taking an atom to be all the points that lie nearest to it.", "In its projected form, r²SCAN sees the spin density only along the direction that is being tested, so a tilt of the spins away from that direction has no exchange field. Symmetry lets the spins cant when they lie along some of these directions. The projected form leaves out the energy of that canting, which can exceed the whole anisotropy, and reverse its sign.", "The finest k-mesh has 3,000 points. The directions' energies are summed on it by tetrahedra, which have no smearing but converge more slowly with the k-mesh. The density, the spin and orbital moments and the elements' shares have a Gaussian smearing of 0.1 eV. The PAW data and the cutoff, of 561 eV, are the defaults of the DFT code."]}, "run_times": {"this_property": ["r²SCAN single point (9 atoms, 375 k-points, spin-polarised): 20 s on 4 vCPUs (Intel Xeon).", "NumPy and SciPy, dipolar sum over the spin density: 4 s on 4 vCPUs (Intel Xeon).", "r²SCAN single point with force-theorem magnetic anisotropy, continued from the converged state (9 atoms, 375 k-points, 3,000-point k-mesh for the non-self-consistent bands, spin-polarised): 2.9 min on 4 vCPUs (Intel Xeon).", "Together these used 13 vCPU-minutes."]}}